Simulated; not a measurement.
{"series": "Selective deposition: AlMe₃ [trimethylaluminium], after each inhibitor, on two surfaces. The first is bare Cu(111), and the second is amorphous Al₂O₃ with 7.2 OH per nm²", "what_changes": "the inhibitor", "about": "These values are gathered from the members' own records, and the series may have further members that aren't given here. A pair of members is compared in the methods that have both. The methods disagree on it if two put it in opposite orders, each by more than any stated margin, and it's otherwise too close to tell if one is within that margin. Signs are counted likewise. A percentage is null where the mean size is within the margin. Agreement between methods doesn't show that they're right.", "quantities": [{"quantity": "the inhibitor's binding energy on the first clean surface less that on the second, in eV, which is negative where the first binds it more strongly", "methods_and_checks": ["Plane-wave PAW DFT, on periodic slabs. Learned potentials quenched any glass and proposed the poses and paths, and r²SCAN+rVV10 refined the lowest, so it gives the structures, bond lengths and charges. The other functionals' energies are single points on those structures, with hybrids only where the slab has a gap. A lower pose or path may exist, and only a few sorts of first reaction were searched. This method's transition states missed our check against measurements: r²SCAN+rVV10 put 18 of 19, mostly of small molecules on silicon and metals, lower against the gas than experiments do, and was off by 0.38 eV on average (76% of their mean size, or 3.7 decades in a rate at 250 °C), and rev-vdW-DF2 by 0.30 eV (59%). A second check judged r²SCAN+rVV10's mean errors by pass marks that we fixed beforehand. Its measurements are mostly of small molecules, and its desorptions mostly of weakly bound ones, near 200 K. The 55 free-energy barriers to desorption from metals were 22% off, mostly too high, which passes, but is no better than guessing one value for all (rev-vdW-DF2 was 30% off, mostly too low, and misses). Without Au and Ag r²SCAN+rVV10's error is 32%, which would miss. The 31 on bare oxides and graphite were 18% off, which passes (rev-vdW-DF2 was 29% off, and misses). The 20 prefactors of desorption were 1.5 decades off, mostly too high, which only just passes, but is no better than guessing one value for all. The 16 free-energy barriers to a first reaction on metals were 26% off, mostly too low, which misses (rev-vdW-DF2 was 26% off, mostly too low, and misses). The 14 free-energy barriers to a layer's decomposition on metals were 51% off, mostly too high, which misses, and is no better than guessing one value for all (rev-vdW-DF2 was 50% off, and misses). The worst was four times too high, in a perfect layer that left its fragments no free site, and 3 more layers gave no value. The 10 chances that a precursor reacts at a collision were 4.2 decades off, too high in 8, which misses, and is no better than guessing one value for all (rev-vdW-DF2 was 4.0 decades off, too high in 8, and misses). About half of those references are our estimates from the dose that saturates a face, whereas the calculation is for its best site. The 12 chances that H₂ or CH₄ reacts at a collision with a metal were 1.6 decades off, too high in 12, which passes (rev-vdW-DF2 was 1.0 decades off, too high in 10, and passes). The 43 full layers' densities were 27% off, which misses. On metals the outcome was right for 42 of 43 molecules that react on heating, and 18 of 27 that leave whole, which misses. Another 5 of its slowest cases hadn't ended. No rate was checked for a precursor of Mo, Ru or Hf, on a native oxide, or for any precursor on a layer. These are calculated steps on ideal slabs, and no forecast of whether or where a film grows, even where the methods agree. A rule that we built on such steps called 22 of 50 published cases of selective deposition rightly (44%), where always saying “no selectivity” gets 25."], "members": [{"member": "AcOH [acetic acid]", "note": "Its binding on Al₂O₃ has these doubts. One of the face's protons moved to, or well towards, another atom under the bound molecule. The binding includes that, and no barrier to it was searched for.", "r²SCAN+rVV10": 0.82, "rev-vdW-DF2": 0.85, "optB88-vdW": 0.89}, {"member": "SiMe₂(NMe₂)₂ [bis(dimethylamino)dimethylsilane]", "r²SCAN+rVV10": 0.25, "rev-vdW-DF2": 0.49, "optB88-vdW": 0.63}, {"member": "SiMe₃(NMe₂) [(dimethylamino)trimethylsilane]", "r²SCAN+rVV10": 0.25, "rev-vdW-DF2": 0.38, "optB88-vdW": 0.46}, {"member": "aniline", "r²SCAN+rVV10": 0.26, "rev-vdW-DF2": 0.46, "optB88-vdW": 0.56}], "agreement": {"margin": 0.05, "all methods": {"on_each_member's_sign": {"agree": 4, "disagree": 0}, "on_each_pair's_order": {"agree": 3, "disagree": 0, "too_close_to_tell": 3}}, "rev-vdW-DF2 against r²SCAN+rVV10": {"on_each_member's_sign": {"agree": 4, "disagree": 0}, "on_each_pair's_order": {"agree": 3, "disagree": 0, "too_close_to_tell": 3}, "mean_difference": 0.15, "mean_absolute_difference_as_percent_of_the_mean_size": 38.0, "mean_absolute_difference_in_changes_between_members_as_percent_of_their_mean_size": 40.7}, "optB88-vdW against r²SCAN+rVV10": {"on_each_member's_sign": {"agree": 4, "disagree": 0}, "on_each_pair's_order": {"agree": 3, "disagree": 0, "too_close_to_tell": 3}, "mean_difference": 0.24, "mean_absolute_difference_as_percent_of_the_mean_size": 60.8, "mean_absolute_difference_in_changes_between_members_as_percent_of_their_mean_size": 59.3}}}]}